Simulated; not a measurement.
{"material": "amorphous SiO₂/largely crystalline HfO₂ with an oxide layer of 75% Ta and 25% P", "family": "dipole layers between amorphous silica and largely crystalline hafnia", "design": {"dopant": "Ta", "codopant": "P", "share": 25}, "added_cations_1e14_per_cm2": {"P": 1.81, "Ta": 5.44}, "method": "Learned potentials made this structure. NEP89 quenched the two films, and PET-MAD relaxed them, and then, with every mass set to 25 u, melted the middle of the stack at 5000 K, held it at 3200 K for 4.5 ps, cooled it to 1400 K in 9 ps and then to 100 K, and relaxed it. r²SCAN at 500 eV (PAW, Γ point, dipole correction) then relaxed it for up to 12 steps, towards 0.12 eV/Å. Atoms tagged 0 stayed where the potentials put them, and those tagged 2 moved as one body. The undoped stacks' and crystalline oxides' values were calculated beforehand in the DFT code, with the same PAW files. A threshold shift is the vacuum step of a blank, which is the same stack with a layer of HfO₂, less this stack's. In trials with P alone, no chain of bonds joined the silica to the hafnia in 3 of 16 cells. The shift of such a cell is that of two separate faces with the oxide between them, and not of a bonded gate stack.", "check_against_measurements": "This method missed its check: for six elements, differences between mean shifts were 0.32 V off, where 0.25 was allowed and predicting no change gives 0.44. That supports a large change's direction, and not its size. The other quantities are unchecked.", "limits": "There is no silicon channel, gate metal or fixed charge, and the layer was put at the interface by hand. The potentials have no explicit long-range electrostatics. PET-MAD's energies favour large dipoles more than r²SCAN's do, so it probably exaggerates differences between layers. The slab's free faces can set its gap. The melt's height is fixed by an assumed volume for each oxide, which the added thickness mostly repeats.", "note": "This is one small glass. Its step scatters from glass to glass by 0.6 to 1.2 V, depending on the layer, so only the mean of many is a prediction. A state's shares are as the DFT code divides it among the atoms, and another division would give other shares.", "zero_of_the_shifts": "The blank only adds HfO₂ to HfO₂, which should shift nothing, yet its vacuum step lies 0.26 ± 0.05 V from that of the stack with no layer, for an unknown cause. So the zero of these shifts is unsure by about that much, and those from the blank were mostly more negative than the measured ones. This layer's mean shift is negative from the blank and positive from the stack with no layer, so the calculation doesn't show which way it moves a threshold.", "threshold_shift_of_all_cells_V": {"mean": -0.209, "standard_error": 0.077, "cells": 125, "mean_from_the_stack_with_no_layer": 0.042}, "r2SCAN": {"vacuum_step_hafnia_less_silica_eV": -0.969, "slab_gap_eV": 3.752, "highest_filled_state_shares": {"Si": 0.0, "O": 0.96, "Hf": 0.04, "Ta": 0.0, "P": 0.0}, "lowest_empty_state_shares": {"Si": 0.0, "O": 0.35, "Hf": 0.06, "Ta": 0.59, "P": 0.0}, "threshold_shift_V": -1.006, "largest_force_left_eV_per_angstrom": 0.095, "dopants": {"P": {"effective_coordination_number": 3.94, "oxygen_bond_angstrom": 1.537, "share_of_its_oxygens_on_Si": 0.38, "share_of_its_oxygens_on_Hf": 0.38}, "Ta": {"effective_coordination_number": 4.86, "oxygen_bond_angstrom": 1.923, "share_of_its_oxygens_on_Si": 0.28, "share_of_its_oxygens_on_Hf": 0.52}}, "Si_O_Si_bridges": 43, "oxygens_on_one_Si": 10, "O_O_bonds": 0}, "structure_from_the_learned_potentials": {"cell_angstrom": [10.5, 10.5, 30.0], "elements": "Si Si O O O Si O Si Si O O Si O O Si O O O O O O Si O O Si Si Si Si O O O Si O O O O Si O Si O O O O O Si O O O Si O O Si O Si O O Si O O O Si O Si O O O O O Si O Si O O O O Hf O Hf O Hf O O Hf O Hf Hf O O Hf O O O Hf O Hf O Hf O O O Hf O Hf O Hf Hf O Hf O O O O O O O O O O O O Hf O O O O Hf Hf O O Hf O O O Hf Hf Hf O Hf O O Hf O O O Ta O O O Ta Ta O O O O O Ta O O Ta O O O O P O Ta O O O P O O", "tags": "0110110001000111101101101011110110011101111111001001001110100000110001002121111122221222211212122111112211122121112121212212121212222122211122111111111111111111111111111111", "positions_angstrom": [[5.265, 9.789, 6.344], [7.564, 5.762, 9.378], [4.932, 3.529, 13.016], [4.364, 3.748, 6.748], [0.659, 6.001, 10.982], [0.919, 3.929, 12.89], [2.082, 4.79, 7.399], [4.171, 7.804, 8.357], [0.012, 1.104, 7.071], [4.223, 10.382, 12.203], [4.382, 6.175, 8.076], [0.307, 8.926, 6.079], [2.952, 1.602, 7.554], [9.612, 1.445, 13.26], [9.128, 8.636, 11.484], [7.67, 3.322, 13.516], [5.528, 7.023, 20.71], [5.263, 8.869, 7.721], [8.632, 5.258, 10.51], [7.756, 8.93, 12.228], [6.665, 4.502, 8.869], [5.568, 7.935, 10.638], [1.806, 2.933, 9.284], [0.81, 10.486, 6.182], [0.04, 0.144, 12.929], [8.231, 9.89, 6.316], [5.529, 6.646, 13.459], [0.498, 6.539, 12.521], [5.874, 7.239, 14.892], [1.61, 0.377, 12.653], [0.596, 0.721, 8.569], [6.467, 3.906, 12.606], [1.067, 2.92, 14.152], [3.448, 6.298, 5.708], [4.139, 8.991, 5.418], [9.782, 7.541, 12.476], [2.901, 0.607, 11.667], [6.643, 3.309, 11.091], [2.056, 1.378, 8.887], [5.384, 7.788, 12.27], [9.192, 8.199, 9.932], [2.483, 6.585, 15.633], [6.546, 6.797, 10.1], [6.491, 5.518, 12.836], [10.184, 4.78, 10.461], [3.171, 2.165, 11.723], [1.498, 8.148, 5.288], [10.365, 4.466, 8.875], [8.064, 1.752, 13.635], [6.758, 9.815, 5.657], [2.825, 8.132, 7.499], [5.709, 3.552, 9.768], [8.307, 6.558, 8.168], [2.994, 7.885, 5.891], [4.104, 7.864, 9.952], [2.638, 0.408, 10.058], [3.726, 3.626, 11.914], [8.932, 0.849, 6.708], [10.031, 9.972, 11.571], [9.318, 9.075, 5.39], [3.603, 5.219, 6.969], [0.397, 2.699, 6.96], [4.455, 2.186, 7.355], [5.073, 0.924, 6.518], [4.355, 4.17, 10.49], [2.411, 4.406, 12.432], [5.297, 2.321, 8.754], [10.45, 8.149, 7.497], [1.056, 3.74, 8.069], [0.212, 5.271, 13.483], [9.045, 8.014, 8.327], [8.076, 9.159, 7.749], [2.229, 5.839, 24.652], [3.804, 7.564, 18.823], [9.224, 5.839, 24.649], [0.542, 8.972, 20.352], [0.531, 8.19, 18.452], [3.589, 6.331, 20.481], [7.345, 4.207, 18.956], [7.588, 0.387, 20.368], [9.218, 3.029, 24.708], [2.223, 0.588, 24.658], [0.476, 1.88, 24.286], [0.48, 0.627, 22.703], [8.892, 7.674, 18.185], [9.231, 9.718, 23.189], [9.229, 0.59, 24.66], [0.475, 3.353, 22.9], [3.977, 7.129, 24.284], [6.052, 9.712, 14.212], [5.783, 9.786, 20.991], [5.726, 8.278, 24.712], [7.443, 5.785, 20.565], [5.722, 0.588, 24.645], [2.223, 7.615, 17.476], [7.484, 0.621, 22.702], [2.227, 4.466, 23.181], [9.544, 7.4, 20.344], [2.278, 4.747, 21.028], [3.195, 2.052, 19.734], [3.633, 0.833, 17.31], [5.836, 1.79, 20.436], [9.222, 4.464, 23.183], [7.462, 5.875, 22.702], [0.35, 5.718, 20.403], [4.018, 0.498, 20.613], [0.552, 3.399, 19.801], [5.72, 4.468, 23.185], [2.229, 3.031, 24.709], [9.636, 5.588, 18.679], [2.227, 8.281, 24.71], [3.487, 9.215, 16.794], [4.476, 10.232, 18.844], [8.746, 1.984, 20.552], [7.481, 8.599, 22.9], [9.151, 4.823, 21.144], [5.722, 5.836, 24.663], [0.589, 0.321, 19.414], [3.964, 0.619, 22.697], [1.869, 5.733, 18.576], [5.727, 9.71, 23.181], [5.719, 3.029, 24.709], [1.778, 7.291, 20.757], [3.978, 8.595, 22.892], [2.343, 9.888, 21.087], [3.972, 1.879, 24.278], [2.329, 3.775, 19.023], [3.974, 3.343, 22.884], [7.185, 6.831, 18.866], [7.476, 7.128, 24.286], [0.48, 8.599, 22.89], [0.481, 5.876, 22.697], [7.469, 3.349, 22.89], [0.095, 1.648, 20.714], [0.479, 7.132, 24.28], [2.228, 9.717, 23.183], [3.981, 5.872, 22.701], [5.773, 8.419, 19.212], [7.732, 9.241, 19.151], [10.143, 3.501, 16.61], [7.472, 1.882, 24.28], [9.232, 8.279, 24.712], [5.96, 4.452, 21.066], [9.356, 9.984, 21.134], [8.732, 4.58, 17.308], [5.254, 0.502, 16.175], [0.036, 3.572, 11.539], [5.099, 2.44, 17.736], [1.006, 2.162, 15.891], [6.13, 9.99, 12.375], [8.574, 6.201, 16.536], [3.587, 8.456, 14.358], [9.144, 8.981, 16.495], [3.958, 6.105, 13.643], [7.758, 1.235, 15.137], [6.755, 1.725, 16.714], [10.392, 0.622, 16.223], [10.233, 9.676, 14.235], [5.123, 8.924, 15.68], [1.803, 7.275, 13.191], [6.084, 8.502, 17.17], [7.079, 1.087, 12.518], [6.045, 9.452, 10.481], [2.92, 7.107, 14.26], [2.192, 2.683, 17.324], [5.706, 3.377, 19.432], [4.243, 4.632, 19.224], [1.112, 8.829, 16.063], [2.435, 0.986, 15.639], [10.348, 9.59, 15.804], [7.506, 1.2, 18.255], [7.287, 3.515, 16.502]]}, "structure_after_r2SCAN": {"cell_angstrom": [10.5, 10.5, 30.0], "elements": "Si Si O O O Si O Si Si O O Si O O Si O O O O O O Si O O Si Si Si Si O O O Si O O O O Si O Si O O O O O Si O O O Si O O Si O Si O O Si O O O Si O Si O O O O O Si O Si O O O O Hf O Hf O Hf O O Hf O Hf Hf O O Hf O O O Hf O Hf O Hf O O O Hf O Hf O Hf Hf O Hf O O O O O O O O O O O O Hf O O O O Hf Hf O O Hf O O O Hf Hf Hf O Hf O O Hf O O O Ta O O O Ta Ta O O O O O Ta O O Ta O O O O P O Ta O O O P O O", "tags": "0110110001000111101101101011110110011101111111001001001110100000110001002121111122221222211212122111112211122121112121212212121212222122211122111111111111111111111111111111", "positions_angstrom": [[5.265, 9.789, 6.344], [7.564, 5.765, 9.377], [4.988, 3.622, 12.977], [4.364, 3.748, 6.748], [0.694, 6.106, 10.925], [1.041, 4.07, 12.834], [2.082, 4.79, 7.399], [4.171, 7.804, 8.357], [0.012, 1.104, 7.071], [4.397, 10.568, 12.082], [4.382, 6.175, 8.076], [0.307, 8.926, 6.079], [2.952, 1.602, 7.554], [9.812, 1.622, 13.102], [9.232, 8.722, 11.446], [7.758, 3.408, 13.415], [5.906, 7.337, 20.598], [5.263, 8.869, 7.721], [8.651, 5.3, 10.508], [7.846, 8.96, 12.178], [6.665, 4.502, 8.869], [5.62, 7.994, 10.596], [1.804, 2.932, 9.278], [0.81, 10.486, 6.182], [0.157, 0.254, 12.838], [8.231, 9.89, 6.316], [5.656, 6.788, 13.429], [0.633, 6.664, 12.475], [6.037, 7.436, 14.83], [1.748, 0.339, 12.623], [0.596, 0.721, 8.569], [6.525, 4.004, 12.563], [1.276, 3.04, 14.057], [3.448, 6.298, 5.708], [4.139, 8.991, 5.418], [9.947, 7.696, 12.463], [3.001, 0.698, 11.646], [6.659, 3.352, 11.068], [2.056, 1.378, 8.887], [5.481, 7.908, 12.228], [9.243, 8.221, 9.917], [2.635, 6.778, 15.577], [6.537, 6.799, 10.077], [6.57, 5.613, 12.812], [10.218, 4.867, 10.445], [3.114, 2.279, 11.771], [1.498, 8.148, 5.288], [10.365, 4.466, 8.875], [8.253, 1.862, 13.479], [6.758, 9.815, 5.657], [2.825, 8.132, 7.499], [5.718, 3.555, 9.752], [8.307, 6.558, 8.168], [2.994, 7.885, 5.891], [4.132, 7.909, 9.95], [2.701, 0.467, 10.054], [3.77, 3.712, 11.888], [8.932, 0.849, 6.708], [10.089, 10.091, 11.494], [9.318, 9.075, 5.39], [3.603, 5.219, 6.969], [0.397, 2.699, 6.96], [4.455, 2.186, 7.355], [5.073, 0.924, 6.518], [4.368, 4.191, 10.438], [2.509, 4.598, 12.349], [5.297, 2.321, 8.754], [10.45, 8.149, 7.497], [1.056, 3.74, 8.069], [0.339, 5.404, 13.448], [9.045, 8.014, 8.327], [8.076, 9.159, 7.749], [2.622, 6.183, 24.528], [4.158, 7.81, 18.696], [9.617, 6.183, 24.525], [0.941, 9.292, 20.236], [0.89, 8.511, 18.351], [3.982, 6.632, 20.381], [7.676, 4.492, 18.794], [7.964, 0.68, 20.224], [9.61, 3.373, 24.584], [2.616, 0.932, 24.534], [0.868, 2.224, 24.162], [0.872, 0.971, 22.578], [9.243, 7.938, 18.1], [9.624, 10.062, 23.065], [9.622, 0.934, 24.536], [0.868, 3.697, 22.776], [4.369, 7.472, 24.16], [6.175, 9.946, 14.086], [6.148, 10.111, 20.867], [6.119, 8.622, 24.587], [7.836, 6.064, 20.434], [6.115, 0.932, 24.521], [2.527, 7.888, 17.371], [7.877, 0.965, 22.578], [2.62, 4.81, 23.057], [9.936, 7.714, 20.242], [2.67, 5.058, 20.909], [3.668, 2.317, 19.41], [3.981, 1.2, 17.28], [6.208, 2.097, 20.293], [9.615, 4.808, 23.058], [7.855, 6.219, 22.578], [0.733, 6.032, 20.291], [4.418, 0.815, 20.482], [0.968, 3.671, 19.718], [6.112, 4.812, 23.061], [2.622, 3.375, 24.585], [9.939, 5.868, 18.619], [2.619, 8.625, 24.586], [3.755, 9.468, 16.712], [4.833, 10.499, 18.729], [9.1, 2.295, 20.331], [7.874, 8.943, 22.775], [9.537, 5.116, 21.03], [6.114, 6.18, 24.539], [1.008, 0.648, 19.286], [4.357, 0.963, 22.573], [2.154, 6.018, 18.456], [6.12, 10.054, 23.057], [6.112, 3.373, 24.585], [2.174, 7.613, 20.624], [4.37, 8.939, 22.768], [2.733, 10.234, 20.966], [4.364, 2.223, 24.154], [2.683, 4.093, 18.863], [4.366, 3.687, 22.76], [7.529, 7.104, 18.741], [7.868, 7.472, 24.162], [0.872, 8.943, 22.765], [0.874, 6.22, 22.573], [7.862, 3.693, 22.766], [0.434, 1.942, 20.595], [0.872, 7.476, 24.156], [2.621, 10.061, 23.059], [4.374, 6.216, 22.576], [6.121, 8.7, 19.085], [8.091, 9.49, 19.076], [10.541, 3.765, 16.589], [7.865, 2.226, 24.156], [9.624, 8.622, 24.588], [6.336, 4.758, 20.932], [9.758, 10.338, 20.998], [9.094, 4.841, 17.205], [5.548, 0.755, 16.108], [0.12, 3.689, 11.524], [5.519, 2.769, 17.562], [1.32, 2.393, 15.826], [6.29, 10.114, 12.248], [8.966, 6.457, 16.419], [3.75, 8.626, 14.282], [9.404, 9.262, 16.471], [4.098, 6.242, 13.63], [7.998, 1.337, 14.979], [7.108, 1.938, 16.588], [10.662, 0.872, 16.097], [10.307, 9.854, 14.17], [5.339, 9.157, 15.604], [1.957, 7.397, 13.119], [6.394, 8.789, 17.039], [7.342, 1.15, 12.331], [6.148, 9.484, 10.378], [3.072, 7.283, 14.201], [2.586, 3.05, 17.149], [6.044, 3.685, 19.297], [4.59, 4.946, 19.102], [1.347, 9.062, 15.915], [2.74, 1.205, 15.638], [10.583, 9.835, 15.714], [7.852, 1.384, 18.12], [7.741, 3.699, 16.351]]}, "run_times": ["melt and quench of 2 cells with the learned potential PET-MAD, 64 runs (172 atoms): 3,131 to 8,071 s each on 4 vCPUs (AMD EPYC).", "r²SCAN relaxation, 128 runs (172 atoms): 114 to 1,486 s each on 16 vCPUs (AMD EPYC, Intel Xeon).", "HSE06 single point, 4 runs (172 atoms): 612 to 1,026 s each on 16 vCPUs (AMD EPYC, Intel Xeon)."]}